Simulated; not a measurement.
{"formula": "Y6C2TeSe3", "space_group": "C2/m", "property": "relaxed structure and formation energy", "method": {"name": "r²SCAN", "program": "dft", "known_error": "On compounds other than oxides and halides in our tests, it missed measured formation enthalpies by 0.06 eV per atom and volumes by 1.6% on average. Its competing phases and elements may have used any of our builds. Put on one zero, their energies agreed within 0.13 meV per atom in nine of ten, but about one magnetic run in fifty ended in another state."}, "notes": ["A learned potential took the relaxation's first steps, and DFT finished it. No distortion of lower symmetry was looked for, except any that an order of spins or orbitals brings, so the crystal may be unstable against one.", "The values with spin–orbit coupling rest on a further run, with no atom moved. All the others leave it out.", "The hull is built from a list of measured and predicted phases of these elements, in the same method. Most of those were relaxed by a learned potential and then loosely by DFT, which in a few left the potential's cell as it was.", "In our tests the cohesive energies of 22 transition metals missed by 0.4 eV per atom on average, and a compound carries its elements' errors in proportion.", "The states at the Fermi level are averaged over about 0.1 eV.", "A label such as Y1 counts that element's sites, in the structure's order.", "Our list of phases has no other structure of this formula, so none was compared."], "values": {"formation_energy_eV_per_atom": -1.51, "energy_above_hull_meV_per_atom": 44, "cohesive_energy_eV_per_atom": 5.66, "band_gap_eV": 0.0, "states_at_fermi_level_per_eV_per_atom": 0.36, "unenhanced_sommerfeld_coefficient_mJ_per_K2_per_mol_of_atoms": 0.85, "density_g_per_cm3": 5.67, "volume_Å3_per_atom": 22.51, "magnetic_order": "none", "formation_energy_with_spin_orbit_eV_per_atom": -1.508, "band_gap_with_spin_orbit_eV": 0.0, "states_at_fermi_level_with_spin_orbit_per_eV_per_atom": 0.36, "dimensions_of_bonding": 3, "is_polar": false, "nearest_neighbours_Å": {"Y–C": 2.44, "Y–Se": 2.76, "Y–Te": 2.96}, "neighbours": {"Y1": "2 C at 2.57 Å, 3 Se (1 at 2.80 and 2 at 3.10 Å), 1 Te at 3.04 Å and 5 Y (1 at 3.46, 2 at 3.64 and 2 at 3.65 Å) [YC₂Se₃Te octahedron, uneven bonds, angles 78 to 98°]", "Y2": "3 C (1 at 2.54 and 2 at 2.64 Å), 3 Se (2 at 3.03 and 1 at 3.05 Å) and 7 Y (1 at 3.46, 2 at 3.48 and 4 at 3.64 Å) [YC₃Se₃ octahedron, angles 80 to 96°]", "Y3": "1 C at 2.44 Å, 3 Se (2 at 2.76 and 1 at 3.21 Å), 2 Te at 2.96 Å and 4 Y (2 at 3.64 and 2 at 3.65 Å) [YCSe₃Te₂ octahedron, uneven bonds, angles 78 to 102°]", "C": "6 Y at 2.44 to 2.64 Å", "Te": "6 Y (4 at 2.96 and 2 at 3.04 Å)", "Se1": "6 Y (4 at 2.76 and 2 at 3.05 Å)", "Se2": "6 Y at 2.80 to 3.21 Å"}, "lowest_mixture_of_other_formulas": [{"formula": "Y3CSe2", "space_group": "Fddd", "share_of_atoms": 0.6, "formation_energy_eV_per_atom": -1.649, "structure_is_by_analogy": true}, {"formula": "Y2CSe", "space_group": "R-3m", "share_of_atoms": 0.2, "formation_energy_eV_per_atom": -1.41, "structure_is_from": "Alexandria"}, {"formula": "Y6CTe5", "space_group": "C2/m", "share_of_atoms": 0.2, "formation_energy_eV_per_atom": -1.414, "structure_is_from": "Alexandria"}], "energy_above_that_mixture_meV_per_atom": 44}, "structure": {"cell": {"a": 17.454, "b": 3.897, "c": 8.156, "beta": 103.17}, "sites": [["Y", "4i", 0.1775, 0, 0.1374], ["Y", "4i", 0.1792, 0, 0.5624], ["Y", "4i", 0.4714, 0, 0.7187], ["C", "4i", 0.328, 0, 0.6594], ["Te", "2a", 0, 0, 0], ["Se", "2c", 0, 0, 0.5], ["Se", "4i", 0.3404, 0, 0.165]], "relaxed_in": "r²SCAN", "before_relaxation": {"source": "a calculated one from the Alexandria database", "space_group": "C2/m", "cell": {"a": 17.55, "b": 3.902, "c": 8.165, "beta": 103.09}, "sites": [["Y", "4i", 0.1783, 0, 0.1373], ["Y", "4i", 0.1795, 0, 0.5625], ["Y", "4i", 0.4698, 0, 0.7188], ["C", "4i", 0.3276, 0, 0.6594], ["Te", "2a", 0, 0, 0], ["Se", "2c", 0, 0, 0.5], ["Se", "4i", 0.3411, 0, 0.1649]]}}, "notes_on_the_results": {"notes": ["Through its 2 C, 1 Te and 3 Se, Y1 shares edges with 12 Y, and corners with 6 Y (Y–C/Se/Te–Y 168 to 180°). Through its 3 C and 3 Se, Y2 shares edges with 12 Y, and corners with 6 Y (Y–C/Se–Y 168 to 180°). Through its 1 C, 2 Te and 3 Se, Y3 shares edges with 12 Y, and corners with 6 Y (Y–C/Se/Te–Y 168 to 180°).", "The formation energy is relative to hcp Y (ferromagnetic in r²SCAN, unlike the real metal; the moments lower that metal by about 40 meV per Y atom), graphite, trigonal Te and trigonal Se.", "No lower state came from starting with parallel spins."]}, "run_times": {"relaxation_and_ground_state": ["The learned potential PET-MAD, first guess at the structure, which DFT may not use (12 atoms): 12 s on 4 vCPUs (AMD EPYC).", "r²SCAN single point, 2 runs (12 atoms): 15 s (135 k-points, light settings) and 25 s (36 k-points, spin-polarised) on 4 vCPUs (AMD EPYC).", "r²SCAN single point, 3 runs (12 atoms): from 9 s (135 k-points, spin-polarised, light settings) to 13 s (405 k-points) on 16 vCPUs (AMD EPYC), summing to 32 s.", "r²SCAN relaxation (12 atoms, 160 k-points, 5 steps): 17 s on 16 vCPUs (AMD EPYC).", "r²SCAN single point with band energies (12 atoms, 160 k-points, bands at 239 k-points): 16 s on 16 vCPUs (AMD EPYC).", "r²SCAN single point with density of states (12 atoms, 80 k-points, 640-point k-mesh for the density of states): 19 s on 16 vCPUs (AMD EPYC).", "r²SCAN+SOC single point with density of states (12 atoms, 80 k-points, 640-point k-mesh for the density of states): 42 s on 16 vCPUs (AMD EPYC).", "Together these used 37 vCPU-minutes."]}}